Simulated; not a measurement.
{"formula": "NaEuO2", "space_group": "C2/c", "property": "Mössbauer parameters", "of": {"nucleus": "151Eu"}, "method": {"name": "r²SCAN", "program": "dft", "known_error": "In our tests its isomer shifts missed 26 measured ones by 1.3 mm/s on average, of a range of 14."}, "notes": ["The parameters are for atoms at rest. Velocities are for the γ ray of 21.54 keV. The coupling is eQVzz, for the ground level's tabulated quadrupole moment Q of +903 mb (Stone, IAEA, INDC(NDS)-0833, 2021). A site's number counts its element's sites in the structure's order.", "The isomer shift is against EuF₃, from the density at the nucleus by a straight line that is fitted to the measured shifts of 26 sites. It spreads the shifts of Eu(II) about half as widely again as they are measured. For Eu(III) it has held only in oxides and a fluoride. Beside Cl and Br, r²SCAN left that ion partly divalent, and its shift 4 mm/s too low. We haven't compared this nucleus's calculated couplings with measured ones.", "Spin–orbit coupling is left out, which can move the gradients at and beside Eu. In our tests it moved some heavy elements' by next to nothing, and Bi's in Bi₂Se₃ by over half.", "The gradients are those of the magnetic state, whose order, uneven filling of the orbitals or slight distortion can give a site a gradient or an asymmetry that the structure's symmetry forbids.", "In a metal, Eu that is really trivalent or of intermediate valence can come out too nearly divalent, with a shift that is several mm/s too low.", "The line was fitted to shifts from −13.6 to +0.8 mm/s, so one outside that range may be further off.", "The remaining notes are on the crystal's structure and ground state.", "r²SCAN can make the volume of a compound of divalent Eu 5% too small. It also binds trivalent Eu too weakly, by about 0.6 eV for each Eu atom beyond its usual error, in our test against measurement.", "r²SCAN can choose the wrong magnetic order in a metal."], "caution": "The crystal's structure or ground state is in some doubt; see the notes after the results.", "values": {"sites": {"Eu1": {"isomer_shift_mm_per_s": 2.0, "quadrupole_coupling_mm_per_s": null}, "Eu2": {"isomer_shift_mm_per_s": 1.7, "quadrupole_coupling_mm_per_s": null}}, "mean_isomer_shift_mm_per_s": 1.8}, "structure": {"cell": {"a": 6.694, "b": 13.545, "c": 6.068, "beta": 123.01}, "sites": [["Na", "4e", 0, 0.0566, 0.25], ["Na", "4e", 0, 0.8185, 0.25], ["Eu", "4e", 0, 0.3071, 0.25], ["Eu", "4e", 0, 0.5671, 0.25], ["O", "8f", 0.2091, 0.4368, 0.2086], ["O", "8f", 0.231, 0.3123, 0.7104]], "relaxed_in": "r²SCAN", "starting_structure": "a guess, made by putting other elements into another crystal's structure, and relaxing or resizing it with learned potentials"}, "ground_state": {"method": "r²SCAN", "program": "dft", "energy_above_hull_meV_per_atom": 0, "magnetic_order": "ferromagnetic"}, "notes_on_the_results": {"notes": ["At Eu1 the calculation gives a quadrupole coupling eQVzz of +4.43 mm/s, from Vzz = +3.52 at 46° to its shortest bond (to O) and η = 0.22, with Vzz in 10²¹ V/m².", "At Eu2 the calculation gives a quadrupole coupling eQVzz of +15.19 mm/s, from Vzz = +12.1 at 50° to its shortest bond (to O) and η = 0.50, with Vzz in 10²¹ V/m².", "No quadrupole coupling is given as a value, since the f shell isn't half full, and this calculation can't be relied on for which of its orbitals are filled.", "No hyperfine field is given, since in our tests at Eu and Gd its contact part was 3 to 8 times the whole measured field.", "The remaining notes are on the crystal's structure and ground state.", "Its Eu has a moment of about 6 μB, which marks it as trivalent, or nearly so. The real trivalent ion has no moment in its ground state, since its orbital moment, which is left out here, cancels its spin. r²SCAN also puts its one empty majority-spin 4f level at or just above the Fermi level, which closes any real gap or makes it far too narrow.", "r²SCAN puts europium's filled 4f states too high, which often closes a gap, and then makes its magnetic order unreliable. In that functional the crystal's electrons nearly fill whole bands, so the real one may well be a semiconductor."]}, "run_times": {"this_property": ["r²SCAN single point with electric field gradients, 2 runs (16 atoms, spin-polarised): 95 s (384 k-points) and 5.7 min (880 k-points) on 16 vCPUs."]}}